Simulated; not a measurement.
{"formula": "Sc12TiIn3", "space_group": "P4/mmm", "property": "plasma frequency and Fermi velocity", "method": {"name": "r²SCAN", "program": "The DFT code and BoltzTraP2 26.3.1", "known_error": "In our tests on 28 metals, its plasma frequencies missed the measured ones by 13% in the median and were mostly too high, most of all in the magnets Fe and FeSn, at 1.7 and 2.6 times the measured."}, "notes": ["BoltzTraP2 interpolated the bands from 162 irreducible k-points. The sums over the Fermi surface are at 300 K, without spin–orbit coupling. The plasma frequency is Drude's, unscreened. All electrons are taken to have one mean free path λ, which isn't calculated. Correlations that make electrons heavier are left out.", "These are the figures of the magnetic order that is given, and can change much with that order.", "The remaining notes are on the crystal's structure and ground state.", "r²SCAN can give a metal moments that are too large, or that the real one lacks, and can choose the wrong order."], "structure": {"cell": {"a": 4.508, "c": 18.217}, "sites": [["Sc", "1a", 0, 0, 0], ["Sc", "1b", 0, 0, 0.5], ["Sc", "2g", 0, 0, 0.2527], ["Sc", "4i", 0, 0.5, 0.1244], ["Sc", "4i", 0, 0.5, 0.3753], ["Ti", "1c", 0.5, 0.5, 0], ["In", "1d", 0.5, 0.5, 0.5], ["In", "2h", 0.5, 0.5, 0.2507]], "relaxed_in": "r²SCAN", "starting_structure": "a calculated one from the Alexandria database"}, "values": {"plasma_frequency_eV": 1.79, "rms_fermi_velocity_1e5_m_per_s": 2.12, "resistivity_times_mean_free_path_1e-16_ohm_m2": 36.4, "lowest_plasma_frequency_eV": 1.54, "highest_plasma_frequency_eV": 1.91, "resistivity_times_mean_free_path_along_best_axis_1e-16_ohm_m2": 31.2, "resistivity_times_mean_free_path_along_worst_axis_1e-16_ohm_m2": 54.7, "spin_polarisation_of_current_percent": 44}, "ground_state": {"method": "r²SCAN", "program": "dft", "energy_above_hull_meV_per_atom": 49, "magnetic_order": "ferrimagnetic"}, "notes_on_the_results": {"notes": ["The plasma frequency is 1.91 eV in the ab plane and 1.54 along c, with a root mean square of 1.79.", "The resistivity times λ is 31.2 × 10⁻¹⁶ Ω m² in the ab plane and 54.7 along c, with a harmonic mean of 36.4.", "The mean plasma frequency is 1.52 eV for the majority spin and 0.95 eV for the minority spin, which add in squares. In these sums the two spins have 0.55 and 0.08 states per eV and atom, with root-mean-square velocities of 1.92 and 3.17 × 10⁵ m/s. With one relaxation time, the current's spin polarisation is 44%, in favour of the majority spin."]}, "run_times": {"this_property": ["r²SCAN single point with band energies, 5 runs (16 atoms, 576 k-points, spin-polarised): from 80 s (bands at 33 k-points) to 2.1 min (bands at 320 k-points) on 16 vCPUs (Intel Xeon), summing to 8.5 min.", "BoltzTraP2, band interpolation and Boltzmann transport, 3 runs (16 atoms): from 3 s (29 bands, 33 irreducible k-points) to 4 s (29 bands, 77 irreducible k-points) on 4 vCPUs (AMD EPYC), summing to 10 s.", "Together these used 2.3 vCPU-hours."]}}